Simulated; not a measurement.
{"formula": "La3Ru2Ga2", "space_group": "P2_1/m", "property": "orbital make-up of the electronic states", "method": {"name": "r²SCAN, with Löwdin's projections of the states", "program": "our DFT code", "known_error": "In our tests on 61 crystals, our DFT code and VASP agreed within 0.05 eV on a centre and 1 point on a share nine times in ten, but another choice of orbitals often changes a share by 10 to 60% of itself, and typically moves a centre by 0.1 eV, or by 0.3 for an early metal's d and 0.7 for a metal's p."}, "notes": ["Our DFT code projects the states on free atoms' orbitals, made orthogonal by Löwdin's method, and our own script averages over energy, so counts and shares are approximate.", "A shell's centre is the mean energy of the middle 80% of its filled states, over all its element's atoms, and its marks are the means around their 10% and 90% points. Its count includes its share of the bonds, so a formally empty shell has one too.", "Energies are from the Fermi level, and states are counted down to −12 eV, or −17 for La 5d, Ga 4s and Ga 4p. A shell may have gaps between its marks, so its centre is a mean and needn't be a level. Weight in a distant band can pull a mark far out, and the centre too.", "Densities of states are of both spins, and are converged to about 5%, except beside narrow peaks and in dips. Those at the Fermi level are averaged over about 0.1 eV, so beside a steep edge they take in its tail.", "The rest of the states lies in shells that aren't named, such as most elements' outer s, or in no orbital, as between the atoms. Most metals' empty p shells aren't projected on, so their neighbours' counts and shares take in part of that weight.", "The d shell of La is wide enough to take in part of the neighbours' states, so its weight in the filled states and at the Fermi level can be too high.", "The f shell of La is empty in the free atom, so its count is mixed in from other states, and its weight in the filled states and at the Fermi level depends much on the projection."], "structure": {"cell": {"a": 5.869, "b": 13.53, "c": 12.55, "beta": 98.01}, "sites": [["La", "2e", 0.0502, 0.25, 0.0055], ["La", "2e", 0.1808, 0.25, 0.6878], ["La", "2e", 0.8152, 0.25, 0.3485], ["La", "4f", 0.2747, 0.5876, 0.2337], ["La", "4f", 0.3127, 0.0935, 0.4445], ["La", "4f", 0.4424, 0.594, 0.8948], ["Ru", "4f", 0.0709, 0.0834, 0.1865], ["Ru", "4f", 0.1512, 0.5872, 0.4817], ["Ru", "4f", 0.255, 0.0815, 0.8642], ["Ga", "2a", 0, 0, 0], ["Ga", "2e", 0.2722, 0.25, 0.2441], ["Ga", "2e", 0.5034, 0.25, 0.9072], ["Ga", "2e", 0.6642, 0.25, 0.5765], ["Ga", "4f", 0.1613, 0.0021, 0.6695]], "relaxed_in": "r²SCAN", "starting_structure": "a calculated one from the Materials Project"}, "values": {"filled_shells": {"La 5d": {"electrons_per_atom": 2.1, "centre_eV": -2.02, "lower_mark_eV": -5.3, "upper_mark_eV": -0.4}, "La 4f": {"electrons_per_atom": 0.2, "centre_eV": -1.44, "lower_mark_eV": -3.1, "upper_mark_eV": -0.3}, "Ru 4d": {"electrons_per_atom": 7.4, "centre_eV": -1.89, "lower_mark_eV": -3.2, "upper_mark_eV": -0.8}, "Ga 4s": {"electrons_per_atom": 1.2, "centre_eV": -6.36, "lower_mark_eV": -7.0, "upper_mark_eV": -3.8}, "Ga 4p": {"electrons_per_atom": 2.0, "centre_eV": -1.93, "lower_mark_eV": -3.7, "upper_mark_eV": -0.3}}, "states_at_the_fermi_level_per_eV_per_atom": 0.75, "mean_states_per_eV_per_atom_in_ranges_from_the_fermi_level": {"−1.5 to 0 eV": 0.92, "−0.3 to 0 eV": 0.72, "0 to 0.3 eV": 0.65, "0 to 1.5 eV": 0.79}, "shares_at_the_fermi_level_percent": {"La 5d": 35, "Ru 4d": 26, "Ga 4p": 23, "La 4f": 5, "Ga 4s": 2, "the rest": 8}, "states_at_the_fermi_level_per_eV_per_atom_of_its_element": {"La 5d": 0.62, "La 4f": 0.09, "Ru 4d": 0.68, "Ga 4s": 0.047, "Ga 4p": 0.62}}, "ground_state": {"method": "r²SCAN", "program": "our DFT code", "energy_above_hull_meV_per_atom": 42, "magnetic_order": "none"}, "notes_on_the_results": {"notes": ["Within 1.5 eV of the Fermi level the density of states, per eV and atom and averaged over about 0.1 eV, is highest (1.32) at −1.20 eV. Within 1.5 eV of the Fermi level it is lowest (0.58) at +0.55 eV."]}, "run_times": {"this_property": ["Our DFT code, r²SCAN single point with density of states (42 atoms, 54 k-points, 360-point k-mesh for the density of states): 11 min on 16 vCPUs (AMD EPYC)."]}}